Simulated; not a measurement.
{"formula": "CsYZnTe3", "space_group": "Cmcm", "property": "dielectric response", "method": {"name": "r²SCAN perturbation theory for the field, and r²SCAN+rVV10 finite displacements for the vibrations, at 0 K", "program": "dft", "known_error": "In our tests against measurements, in r²SCAN, electronic permittivities of main-group and closed-shell compounds were typically 4% too high (65 crystals), and static ones under 20 were 4% off (85, mostly measured at room temperature)."}, "notes": ["The indices and the reflectance, at normal incidence, hold well below the gap and above the vibrations, and the polarisability is by Clausius and Mossotti's relation. A single permittivity is a mean over directions, and the single index and the reflectance follow from the mean electronic permittivity. The principal indices are listed lowest first, and the birefringence is their spread.", "Tensors have x along a and y in the plane of a and b, and a Born tensor is that of the atom at its site's listed position, with a row for each direction of the field. An element's sites are numbered in the structure's order.", "The listed frequencies are harmonic, at Γ and transverse, with each degenerate set given once. Stability away from Γ wasn't calculated.", "The values leave out spin–orbit coupling.", "The remaining notes are on the crystal's structure and ground state.", "The gap in r²SCAN+rVV10 is typically 20 to 30% too narrow, by our tests.", "With spin–orbit coupling a gap in r²SCAN+rVV10 is usually too narrow, so it needn't be nearer the real one than the gap without."], "values": {"static_permittivity": 11.2, "electronic_permittivity": 6.07, "ionic_permittivity": 5.13, "refractive_index": 2.46, "principal_refractive_indices": [2.186, 2.586, 2.594], "birefringence": 0.408, "reflectance_below_the_gap": 0.178, "electronic_polarisability_Å3_per_formula_unit": 32.0, "static_permittivity_tensor": [[13.0, 0, 0], [0, 7.1, 0], [0, 0, 13.4]], "electronic_permittivity_tensor": [[6.69, 0, 0], [0, 4.78, 0], [0, 0, 6.73]], "born_charges_e": [{"site": "Cs", "mean": 1.43, "tensor": [[1.1, 0, 0], [0, 1.92, 0], [0, 0, 1.26]]}, {"site": "Y", "mean": 3.5, "tensor": [[4.36, 0, 0], [0, 1.6, 0.44], [0, 0.52, 4.55]]}, {"site": "Zn", "mean": 1.55, "tensor": [[1.99, 0, 0], [0, 0.76, 0], [0, 0, 1.9]]}, {"site": "Te1", "mean": -2.21, "tensor": [[-2.29, 0, 0], [0, -1.14, 0], [0, 0, -3.21]]}, {"site": "Te2", "mean": -2.13, "tensor": [[-2.58, 0, 0], [0, -1.57, 0.06], [0, 0.11, -2.25]]}], "infrared_active_frequencies_cm-1": [30, 58, 61, 62, 66, 71, 74, 114, 124, 128, 130, 146, 158, 175, 196, 198], "permittivity_that_each_adds": [0.15, 0.08, 0.01, 0.13, 0.03, 0.57, 0.49, 0.01, 0.48, 1.55, 0.0, 1.28, 0.16, 0.06, 0.1, 0.03], "other_optical_frequencies_cm-1": [42, 44, 44, 48, 61, 62, 66, 91, 94, 108, 116, 123, 125, 128, 136, 162, 188], "highest_polar_longitudinal_frequency_cm-1": 203}, "structure": {"cell": {"a": 4.385, "b": 16.731, "c": 11.638}, "sites": [["Cs", "4c", 0, 0.2557, 0.25], ["Y", "4a", 0, 0, 0], ["Zn", "4c", 0, 0.5404, 0.25], ["Te", "4c", 0, 0.9419, 0.25], ["Te", "8f", 0, 0.3768, 0.5574]], "relaxed_in": "r²SCAN+rVV10", "starting_structure": "a measured one from the Crystallography Open Database"}, "ground_state": {"method": "r²SCAN+rVV10", "program": "dft", "energy_above_hull_meV_per_atom": 0, "magnetic_order": "none"}, "notes_on_the_results": {"notes": ["Of the 5.13 that the ions add to the mean permittivity, 1.55 comes from the vibration at 128 cm⁻¹ (kinetic energy 69% Y and 31% Te), 1.28 from that at 146 cm⁻¹ (48% Y, 29% Te and 23% Zn) and 0.57 from that at 71 cm⁻¹ (75% Cs and 19% Te). The lowest vibration that adds 0.1 or more is at 30 cm⁻¹ (47% Te, 33% Cs and 18% Y), and adds 0.15. The polar vibrations' mean frequency, weighted by what each adds and taken over inverse squares, is 90 cm⁻¹.", "The lowest optical vibration's kinetic energy is 47% Te, 33% Cs and 18% Y, and the highest one's 48% Zn, 27% Y and 25% Te.", "The structure's symmetry forbids piezoelectricity."]}, "run_times": {"this_property": ["r²SCAN+rVV10 finite-difference Γ-point phonons with their ground state (12 atoms, 48 k-points): 67 s on 16 vCPUs (AMD EPYC).", "r²SCAN DFPT permittivity and Born charges with their ground state (12 atoms, 48 k-points, 216-point k-mesh for the density and further k-points of its own for the field's response): 3.4 min on 4 vCPUs (AMD EPYC 9R45).", "Together these used 31 vCPU-minutes."]}}